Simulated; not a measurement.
{"formula": "Cs3U2NpSe6", "space_group": "C2/m", "property": "orbital make-up of the electronic states", "method": {"name": "r²SCAN+rVV10, with Löwdin's projections of the states", "program": "our DFT code", "known_error": "In our tests on 61 crystals, our DFT code and VASP agreed within 0.05 eV on a centre and 1 point on a share nine times in ten, but another choice of orbitals often changes a share by 10 to 60% of itself, and typically moves a centre by 0.1 eV, or by 0.3 for an early metal's d and 0.7 for a metal's p."}, "notes": ["Our DFT code projects the states on free atoms' orbitals, made orthogonal by Löwdin's method, and our own script averages over energy, so counts and shares are approximate.", "A shell's centre is the mean energy of the middle 80% of its filled states, over all its element's atoms, and its marks are the means around their 10% and 90% points. Its count includes its share of the bonds, so a formally empty shell has one too.", "Energies are from the Fermi level, and states are counted down to −12 eV, or −17 for Cs 5p, U 6d, Np 6d and Se 4p. A shell may have gaps between its marks, so its centre is a mean and needn't be a level. Weight in a distant band can pull a mark far out, and the centre too.", "In reality the 5f states of U and Np are much changed by spin–orbit coupling and by correlation, which are left out, so their figures are only a rough guide.", "Densities of states are of both spins, and are converged to about 5%, except beside narrow peaks and in dips. Those at the Fermi level are averaged over about 0.1 eV, so beside a steep edge they take in its tail.", "The empty d shell of Cs isn't projected on, though those of Ca, Sr and Ba are. So the other atoms' figures take in part of that weight, and can read up to about a fifth higher than they would beside one of those three.", "The rest of the states lies in shells that aren't named, such as most elements' outer s, or in no orbital, as between the atoms. Most metals' empty p shells aren't projected on, so their neighbours' counts and shares take in part of that weight.", "The d shells of U and Np are wide enough to take in part of the neighbours' states, so their weight in the filled states and at the Fermi level can be too high.", "These states are calculated without spin–orbit coupling, which would split Cs 5p and Se 4p.", "The remaining notes are on the crystal's structure and ground state.", "A partly filled 5f shell has several states in r²SCAN, and a calculation can end in one that is up to 0.1 eV per atom above the lowest, with another gap and another ranking of the magnetic orders.", "The ground state's moments on uranium and neptunium are the spins alone, without the orbital moments that spin–orbit coupling brings. The real moments on uranium and neptunium, and their order, may be quite different, or they may vanish.", "r²SCAN puts the filled 5f levels of uranium and neptunium too high and the empty ones too low, which can close a gap, and then makes its magnetic order unreliable.", "r²SCAN+rVV10 can give a metal moments that are too large, or that the real one lacks, and can choose the wrong order."], "caution": "Some of these results are doubtful; see the notes after them.", "values": {"filled_shells": {"Cs 5p": {"electrons_per_atom": 6.0, "centre_eV": -10.18, "lower_mark_eV": -10.6, "upper_mark_eV": -10.0}, "U 6d": {"electrons_per_atom": 2.0, "centre_eV": null, "lower_mark_eV": null, "upper_mark_eV": -2.6}, "U 5f": {"electrons_per_atom": 3.2, "centre_eV": -0.33, "lower_mark_eV": -2.1, "upper_mark_eV": -0.1}, "Np 6d": {"electrons_per_atom": 1.9, "centre_eV": null, "lower_mark_eV": null, "upper_mark_eV": -2.6}, "Np 5f": {"electrons_per_atom": 4.2, "centre_eV": -1.36, "lower_mark_eV": -2.6, "upper_mark_eV": -1.2}, "Se 4p": {"electrons_per_atom": 4.7, "centre_eV": -3.44, "lower_mark_eV": -4.5, "upper_mark_eV": -2.7}}, "states_at_the_fermi_level_per_eV_per_atom": 0.093, "mean_states_per_eV_per_atom_in_ranges_from_the_fermi_level": {"−1.5 to 0 eV": 0.56, "−0.3 to 0 eV": 1.31, "0 to 0.3 eV": 0.055, "0 to 1.5 eV": 0.73}, "shares_at_the_fermi_level_percent": {"U 5f": 84, "Se 4p": 5, "U 6d": 4, "Np 6d": 2, "Np 5f": 2, "the rest": 3}, "states_at_the_fermi_level_per_eV_per_atom_of_its_element": {"U 6d": 0.023, "U 5f": 0.47, "Np 6d": 0.026, "Np 5f": 0.018, "Se 4p": 0.009}}, "structure": {"cell": {"a": 7.508, "b": 13.015, "c": 8.695, "beta": 106.7}, "sites": [["Cs", "2a", 0, 0, 0], ["Cs", "4g", 0, 0.3338, 0], ["U", "4h", 0, 0.1668, 0.5], ["Np", "2d", 0, 0.5, 0.5], ["Se", "4i", 0.2298, 0, 0.6907], ["Se", "8j", 0.2308, 0.3334, 0.6906]], "relaxed_in": "r²SCAN+rVV10", "starting_structure": "a calculated one from the Alexandria database"}, "ground_state": {"method": "r²SCAN+rVV10", "program": "our DFT code", "energy_above_hull_meV_per_atom": 0, "magnetic_order": "ferromagnetic", "kind_of_order_is_decided_in_this_method": false}, "notes_on_the_results": {"notes": ["Part of U 6d lies far down, among the s bands, which pull its lower mark down to −13.5 eV, and can pull its centre too, which comes out at −4.81 eV, so neither is given as a value.", "Part of Np 6d lies far down, among the s bands, which pull its lower mark down to −13.4 eV, and can pull its centre too, which comes out at −4.74 eV, so neither is given as a value.", "Averaged over about 0.1 eV, the curve that gives the ranges' means has 0.246 at its own Fermi level, so the figures at the Fermi level depend much on how the states are smeared and sampled.", "Within 1.5 eV of the Fermi level the density of states, per eV and atom and averaged over about 0.1 eV, is highest (1.74) at −0.25 eV. It stays above half of that from −0.38 to −0.08 eV. Unaveraged, it is under 0.002, as in a gap or a very light band, from about −1.10 to −0.45 eV.", "The remaining notes are on the crystal's structure and ground state.", "The magnetic order is undecided, since the states that were compared may fill their orbitals differently.", "The ground state's bands, in r²SCAN+rVV10, touch or overlap only slightly, and that functional can close a real gap.", "Spin–orbit coupling takes the ground state's density of states at the Fermi level from 0.09 to 0.00 per eV per atom."]}, "run_times": {"this_property": ["Our DFT code, r²SCAN+rVV10 single point with density of states (12 atoms, 180 k-points, 968-point k-mesh for the density of states, spin-polarised): 18 min on 16 vCPUs (Intel Xeon)."]}}